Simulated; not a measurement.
{"step": "CN* → C* + N*", "face": "W(110)", "about": "Part of a network of reactions for the thermal atomic layer deposition of W on itself. The slab was cut from the crystal at rev-vdW-DF2's lattice (a = 3.172 Å), and is 6.7 Å thick, with its lowest 50% of atoms held. In rev-vdW-DF2's tests of this slab with Cl, CO and an adatom, a finer k-mesh than the energies' moved an energy of adsorption by up to 0.04 eV (2.1%), a wider cell (where the site was the same) by 0.010 eV (0.5%), and more held layers by 0.02 eV (0.8%), where the percentages are of those energies' mean size.", "method": "Plane-wave PAW DFT in our DFT code. rev-vdW-DF2 made the structures and vibrations, from starts that learned potentials proposed, and r²SCAN+rVV10, optB88-vdW and RPBE are single points on those structures. optB88-vdW is close kin to rev-vdW-DF2, so their agreement shows little, and RPBE has no dispersion, so it binds large fragments too weakly. A star marks what is adsorbed. Each fragment is alone in its cell on a clean face, where a film that grows is crowded and rough. Energies are electronic, with no zero-point energy unless they say so. The slab is W64, with its lowest 32 atoms held, in a cell of 1.14 nm² by 22.5 Å, with a dipole correction. Its k-mesh is 3×3 for structures and 3×3 for energies, which are extrapolated from a Gaussian smearing of 0.2 eV. Each energy had a search for lower electronic states. rev-vdW-DF2's also tested for a magnet, and the other methods have spin only where it found one. Wavenumbers are with the slab held still, so by the reduced mass the stretch of a bond to one of its atoms is too low, by up to about half where that atom is much the lighter. Reactants and products are each at their lowest found, and apart, from runs that aren't among those timed here. Atoms count as bonded within 1.22 times the sum of their covalent radii plus 0.1 Å, and hollows of different stacking aren't told apart.", "search": "The learned potential PET-MAD began 18 scans and 40 guesses with the bonds half made, and refined the lowest, which it also tried at 24 other places. Another learned potential climbed from 32 copies of the lowest tops. DFT tried 2 of the lowest paths, and a lower one may exist. Moves between sites and conformers are taken to be faster than the step. One calculator jumped between all these structures, which is the likely cause of any warning on its trajectory's energy.", "known_errors": ["Against 15 barriers of small molecules on Ru, Rh, Ir and NiAl, derived from measurements (three are those of functionals that match molecular beams, one of them RPBE), the mean absolute error was 0.41 eV (46% of the mean size) in rev-vdW-DF2, 0.50 (55%) in r²SCAN+rVV10, 0.35 (39%) in optB88-vdW and 0.16 (18%) in RPBE. On average rev-vdW-DF2 put the 7 from the gas 0.56 eV (77%) too low, the 5 splittings on the surface 0.29 eV (31%) too low and the 3 recombinations 0.28 eV (22%) too high. In rev-vdW-DF2, 29 differences between them of over 0.2 eV (0.87 on average) were 58% off, and 86% had the right sign. So rev-vdW-DF2 missed our pass mark (0.2 eV and 25%, with differences under 50% off and 85% right in sign). RPBE met it. Trends between faces are barely tested. No measured case had a halogen, a precursor or a large ligand, or was on Mo or a silicide.", "A random 162 steps were searched again on PET-MAD alone, about three times as hard and from another seed. In rev-vdW-DF2 its top was over 0.1 eV lower (about 14% of a typical barrier) in 24, and that much higher in 11. Only 10 of the lower ones were converged saddles that lead to the products, and those were at most 0.5 eV lower.", "As a test of the program alone, VASP made r²SCAN+rVV10 single points on the same structures for 1099 steps of smaller fragments without spin. Its barriers differed from our DFT code's by a mean 0.004 eV (0.6% of their mean size), and by at most 0.03."], "outcome": "The top is a saddle that was converged on DFT's forces, with a negative curvature along its mode. DFT relaxations from its two sides gave the structures before and after it. Those could stop at 0.05 eV/Å, so either may be a shelf and no true minimum.", "top_above_the_reactants_eV": {"rev-vdW-DF2": 1.5, "r²SCAN+rVV10": 1.57, "optB88-vdW": 1.48, "RPBE": 1.49, "range": "0.09 eV, 6% of their mean size (0.09 eV without RPBE)"}, "reaction_energy_eV": {"rev-vdW-DF2": -0.63, "r²SCAN+rVV10": -0.75, "optB88-vdW": -0.63, "RPBE": -0.54, "range": "0.21 eV, 33% of their mean size (0.12 eV without RPBE)", "signs": "agree"}, "rates": {"about": "By transition-state theory, at kT/h over the highest in free energy of the top and the two sides, with no tunnelling, diffusion or count of equivalent paths. Where two fragments meet, a constant is per site, and is to be multiplied by both coverages. The adsorbate's atoms vibrate harmonically on a rigid slab, with imaginary modes and those under 50 cm⁻¹ raised to that, which understates the entropy of what is loosely bound.", "°C": [200, 300, 400], "forward": {"rev-vdW-DF2_zero_point_change_to_the_top_eV": -0.07, "rev-vdW-DF2_prefactor_over_the_top_at_300_°C_per_s": "1.0e+13", "log10_rate_constant_per_s": {"rev-vdW-DF2": [-2.3, 0.4, 2.3], "r²SCAN+rVV10": [-3.1, -0.2, 1.8], "optB88-vdW": [-2.1, 0.6, 2.5], "RPBE": [-2.2, 0.5, 2.4], "range": [1.0, 0.8, 0.7], "range_without_RPBE": [1.0, 0.8, 0.7]}}, "backward": {"rev-vdW-DF2_zero_point_change_to_the_top_eV": -0.04, "rev-vdW-DF2_prefactor_over_the_top_at_300_°C_per_s": "8.1e+12", "log10_rate_constant_per_s": {"rev-vdW-DF2": [-9.4, -5.5, -2.7], "r²SCAN+rVV10": [-11.5, -7.2, -4.1], "optB88-vdW": [-9.2, -5.3, -2.6], "RPBE": [-8.2, -4.5, -1.9], "range": [3.3, 2.7, 2.2], "range_without_RPBE": [2.3, 1.9, 1.5]}}}, "in_rev-vdW-DF2": {"apart": {"CN*": "C to 3 W; N to 3 W", "C*": "C to 5 W", "N*": "N to 3 W"}, "along_the_path": {"before": {"eV_against_the_top_on_the_structures_mesh": -0.69, "parting_C1–N2_Å": 1.35, "bonded": "C to 3 W; N to 3 W"}, "top": {"eV_against_the_top_on_the_structures_mesh": 0.0, "parting_C1–N2_Å": 1.85, "bonded": "C to 3 W; N to 3 W"}, "after": {"eV_against_the_top_on_the_structures_mesh": -1.96, "parting_C1–N2_Å": 3.35, "bonded": "C to 4 W; N to 3 W"}}, "at_the_top": {"bonds_to_the_slab_Å": {"C1–W(s)": [2.02, 2.06, 2.32], "N2–W(s)": [2.0, 2.08, 2.2]}, "own_bonds_Å": {"C1–N2": 1.85}, "bader_charge_e": -1.92, "bader_charges_e": {"C1": -0.84, "N2": -1.08}, "work_function_eV": {"clean": 5.02, "with_it": 5.19}, "d_band_centre_of_the_bonded_atoms_when_clean_eV": 0.0, "largest_move_of_a_slab_atom_Å": 0.15, "wavenumbers_cm-1": "516i 280 398 487 539 577", "structure_Å": "C1 0.00 0.00 1.27; N2 -0.31 1.83 1.28; W(s) -1.69 1.04 0.05; W(s) -0.69 -1.53 0.07; W(s) 1.24 0.95 -0.01; W(s) 0.18 3.48 0.10"}}, "run_times": ["a search for a fragment's poses with the learned potential PET-MAD (66 atoms): 65 s on 16 vCPUs (AMD EPYC).", "a search for a step's saddles with the learned potential PET-MAD (66 atoms): 239 s on 16 vCPUs (Intel Xeon).", "rev-vdW-DF2 search for a saddle and its ends in our DFT code, with the learned potential PET-MAD choosing the steps (66 atoms): 1,912 s on 16 vCPUs (Intel Xeon).", "rev-vdW-DF2 relaxation of a slab in our DFT code (64 atoms): 78 s on 16 vCPUs (Intel Xeon).", "rev-vdW-DF2 single point on a slab in our DFT code, with a search for lower electronic states, 3 runs (64 to 66 atoms): 35 to 353 s each on 16 vCPUs (AMD EPYC, Intel Xeon).", "r²SCAN+rVV10 single point on a slab in our DFT code, with a search for lower electronic states, 2 runs (64 to 66 atoms): 119 to 196 s each on 16 vCPUs (AMD EPYC, Intel Xeon).", "optB88-vdW single point on a slab in our DFT code, with a search for lower electronic states, 2 runs (64 to 66 atoms): 67 to 75 s each on 16 vCPUs (AMD EPYC).", "RPBE single point on a slab in our DFT code, with a search for lower electronic states, 2 runs (64 to 66 atoms): 36 to 50 s each on 16 vCPUs (AMD EPYC).", "searches for saddles and their ends with a learned potential, and not DFT (66 atoms): 12 s on one shared H100.", "rev-vdW-DF2 force constants of an adsorbate by finite differences in our DFT code (66 atoms): 416 s on 16 vCPUs (AMD EPYC)."]}